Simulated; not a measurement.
{"property": "migration barrier of a dopant or an impurity", "host": "Si3N4", "host_structure": "β-phase", "guest": "Ga", "defect": "interstitial Ga", "charge": 1, "unpaired_electrons": 0, "choice_of_charge": "A rough first look in r²SCAN tried the charges +3 and +1. This one was taken as the lowest of those over part of the gap. It needn't be the stable one at a given Fermi level.", "definition": "The highest point of the lowest path that was found on which the guest can travel without end in at least one direction, counted from the defect's lowest form (a form is a relaxed local minimum), at a fixed charge and spin. As for diffusion in equilibrium, the path needn't pass through that form, though a guest that starts there has to get out of it first. The guest may take a host atom's site while that atom stays beside it (within 3.3 Å for the lowest form, unless the path has a lower one, and about 4.3 Å on the way, or 0.3 Å more in the larger cell). It leaves out the energy to form the defect, and any trapping at others.", "method": "Plane-wave PAW DFT in our DFT code, on the host's r²SCAN lattice, with the supercell fixed and all atoms free. Forms were relaxed from many starts and joined by climbing-image elastic bands, in r²SCAN at 420 eV, in 126 sites with one mean-value k-point. The search then went on from its low forms and hops in 280 sites with the Γ point. In all it took 65 relaxations and 60 bands in r²SCAN. r²SCAN's barrier is from single points on the deciding structures, at 520 eV with one mean-value k-point. HSE06's adds to each of those the change from r²SCAN to HSE06 in the 126-site cell, where both relaxed the forms and the bands. HSE06 had no search of its own. The barrier has no spin polarisation. Single points at 420 eV, with the searches' k-points, then tested the lowest form and the highest saddle against r²SCAN's triplet and, if that lay under 2.5 eV above, against a start with opposite spins. Warnings about magnetism can come from those. A charged cell has a uniform background, and no correction, which would nearly cancel in a barrier. There is no zero-point, thermal, spin–orbit or added dispersion term.", "known_errors": "Against measured barriers of interstitials, r²SCAN missed 13 in covalent semiconductors, mostly silicon, by 0.11 eV on average (at worst 0.75 too low); 5 of H, Li and He in TiO₂, SnO₂ and In₂O₃ by 0.42 eV on average (at worst 1.15 too low); and 10 loosely measured ones, most in nitrides, by 0.43 eV on average (at worst 1.15 too low). HSE06 did about as well. None was of a halogen or in HfO₂, ZrO₂ or Al₂O₃, and a measured barrier can include trapping or be along a harder direction. The search can miss a lower form or path. A second one, with other random starts and twice the effort, moved 3 of 97 barriers by over 0.1 eV. VASP, on the same structures, came within 0.02 eV of 18 r²SCAN barriers of closed-shell defects in hosts with a gap, on average, and 0.11 at worst.", "migration_barrier_eV": {"r2SCAN": 0.03, "HSE06": 0.04}, "r2SCAN_barrier_is_for_travel": "along [0 0 1]", "directions": {"about": "These are r²SCAN's as relaxed, and those by extent count from form A. Directions and planes are in the conventional cell, and stand for their equivalents, which together may span more dimensions than one path does. All but the lowest had a lighter search, and so are upper bounds.", "r2SCAN_barriers_by_extent_of_travel_eV": {"along [0 0 1]": 0.03}}, "path": {"about": "Structures and energies here are r²SCAN's as relaxed, before the final single points, and energies count from form A. A letter stands for all of a form's copies by symmetry, and a hop may be taken either way. Up to five of the lowest forms are listed, with those on the path. Other atoms than those named may lie well off their sites.", "forms": {"A": {"r2SCAN_energy_eV": 0.0, "is": "Ga between the sites. Nearest to the guest are 3 N at 2.49 Å, 3 Si at 2.76 Å, 6 N at 2.78 to 2.80 Å and at least 6 Si at 3.09 to 3.11 Å."}, "B": {"r2SCAN_energy_eV": 2.71, "is": "Ga 0.4 Å from a site of Si, with a displaced Si atom 2.5 Å from it. Nearest to the guest are 3 N at 1.76 to 1.90 Å and 1 N at 2.13 Å."}, "C": {"r2SCAN_energy_eV": 5.6, "is": "Ga between the sites. Nearest to the guest are 2 N at 1.79 to 1.95 Å, 1 Si at 2.14 Å and 1 N at 2.16 Å."}, "D": {"r2SCAN_energy_eV": 5.99, "is": "Ga between the sites. Nearest to the guest are 3 N at 1.91 to 2.00 Å and 5 Si at 2.30 to 2.38 Å."}}, "hops": [{"hop": 1, "between": ["A", "A"], "largest_moves": "Ga by 1.4 Å", "r2SCAN_energies_along_it_eV": [0.0, 0.03, 0.03, 0.02, 0.0], "is_the_highest": true}], "a_sequence_of_hops_that_repeats": [1], "at_the_highest_saddle": "Nearest to the guest are 6 N at 2.56 Å and at least 6 Si at 2.85 Å."}, "r2SCAN_as_relaxed_by_sites_in_the_supercell_eV": {"126": 0.03, "280": 0.03, "126, for the larger cell's form and saddle": 0.03}, "structures": {"about": "The cells are the host's r²SCAN ones. The atoms are those within 4.5 Å of the guest, in Å from it, as r²SCAN relaxed them. The saddle needn't lie beside the lowest form.", "space_group": "P6_3/m (176)", "conventional_cell_ang": [[7.605, 0.0, 0.0], [-3.803, 6.587, 0.0], [0.0, 0.0, 2.906]], "supercell_ang": [[0.0, 0.0, 14.528], [15.211, 0.0, 0.0], [-7.606, 13.173, 0.0]], "lowest_form": ["Ga 0.00 0.00 0.00", "N -1.07 2.25 -0.02", "N 2.48 -0.19 -0.02", "N -1.41 -2.06 -0.02", "Si -2.49 1.18 -0.02", "Si 2.27 1.57 -0.02", "Si 0.22 -2.75 -0.02", "N -2.39 0.20 1.41", "N 1.37 1.97 1.41", "N 1.03 -2.17 1.41", "N -2.39 0.20 -1.46", "N 1.37 1.97 -1.46", "N 1.02 -2.17 -1.46", "Si -0.22 2.72 1.44", "Si -2.24 -1.55 1.44", "Si 2.47 -1.17 1.44", "Si -0.22 2.72 -1.48", "Si -2.24 -1.55 -1.48", "Si 2.47 -1.17 -1.48", "N -1.01 2.17 2.88", "N 2.39 -0.21 2.88", "N -1.37 -1.97 2.88", "N -1.01 2.17 -2.92", "N 2.39 -0.21 -2.92", "N -1.37 -1.97 -2.92", "Si -2.42 1.15 2.88", "Si 2.21 1.52 2.88", "Si 0.21 -2.67 2.88", "Si -2.42 1.15 -2.93", "Si 2.21 1.52 -2.93", "Si 0.21 -2.67 -2.93", "N -3.84 2.22 -0.02", "N 3.84 2.22 -0.02", "N 0.00 -4.44 -0.02"], "highest_saddle": ["Ga 0.00 0.00 0.00", "N 2.45 -0.19 -0.72", "N -1.06 2.22 -0.72", "N 1.39 2.02 0.72", "N 1.06 -2.22 0.72", "N -2.45 0.19 0.72", "N -1.39 -2.02 -0.72", "Si 2.27 1.57 -0.73", "Si -2.49 1.18 -0.73", "Si -0.22 2.75 0.73", "Si 2.49 -1.18 0.73", "Si 0.22 -2.75 -0.73", "Si -2.27 -1.57 0.73", "N 1.37 1.96 -2.16", "N 1.01 -2.16 -2.16", "N -2.38 0.20 -2.16", "N 2.38 -0.20 2.16", "N -1.01 2.16 2.16", "N -1.37 -1.96 2.16", "Si -0.22 2.69 -2.18", "Si 2.44 -1.16 -2.18", "Si 2.22 1.53 2.18", "Si -2.22 -1.53 -2.18", "Si -2.44 1.16 2.18", "Si 0.22 -2.69 2.18", "N 2.39 -0.21 -3.63", "N -1.02 2.17 -3.63", "N -1.37 -1.97 -3.63", "N 1.37 1.97 3.63", "N 1.01 -2.17 3.63", "N -2.39 0.21 3.63", "N 3.84 2.21 -0.73", "N 0.00 4.43 0.73", "N 3.84 -2.22 0.73", "N -3.84 2.22 -0.73", "N 0.00 -4.43 -0.73", "N -3.84 -2.21 0.73"]}, "warnings_in_any_run_including_those_set_aside": {"cutoff_below_recommended": "The cutoff of 420 eV is below the recommended 500 eV.", "neb_end_point": "The first end point is at least 2.810 eV higher than another geometry on the same side of the energy maximum, so the barrier from this end point is underestimated."}, "run_times": ["a first look at one charge, with several r²SCAN relaxations side by side, in our DFT code (127 atoms): 221 s on 16 vCPUs (Intel Xeon).", "a stretch of the search, which is many r²SCAN relaxations and elastic bands, in our DFT code, 4 runs (127 to 281 atoms): 1,292 to 6,466 s each on 16 vCPUs (AMD EPYC, Intel Xeon).", "r²SCAN single point, in our DFT code, 2 runs (127 atoms): 20 to 21 s each on 16 vCPUs (AMD EPYC).", "r²SCAN single point, at the higher cutoff and on the finer mesh, in our DFT code, 2 runs (281 atoms): 50 to 52 s each on 16 vCPUs (AMD EPYC).", "relaxations in r²SCAN and then in HSE06, in our DFT code (127 atoms): 86 s on 16 vCPUs (AMD EPYC).", "elastic bands in r²SCAN and then in HSE06, with their ends' relaxations, in our DFT code (127 atoms): 284 s on 16 vCPUs (AMD EPYC).", "HSE06 single point, in our DFT code (127 atoms): 59 s on 16 vCPUs (AMD EPYC).", "r²SCAN single points that test a closed shell against spin-polarised states, in our DFT code, 3 runs (127 to 281 atoms): 60 to 109 s each on 16 vCPUs (AMD EPYC)."]}